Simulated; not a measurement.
{"formula": "Mg2Ni2Ta2O9", "space_group": "P-3c1", "property": "lattice thermal conductivity", "of": {"temperature_K": 300}, "method": {"name": "the phonons' Boltzmann equation with three-phonon, four-phonon and isotope scattering but none by spins, and wave-like tunnelling between branches, on forces from r²SCAN+U", "program": "The DFT code, phono3py 4.13 and FourPhonon 1.3, with our own scripts for the force constants", "known_error": "In our test of r²SCAN near 300 K on 44 crystals that are bonded in three dimensions, it lay typically 13% above single crystals' measured values and 50% above polycrystals', and one in ten was off by a factor of 2. None of those was a metal or a magnet, or held hydrogen."}, "notes": ["The crystal is taken as perfectly ordered, and any mixing of its elements on one kind of site, as in a solid solution, would usually lower the conductivity, and greatly if their masses differ widely.", "The conductivity is a mean over directions, for the perfect lattice as it is at 0 K, whether or not that survives to this temperature.", "The force constants were fitted to the forces in 48 randomly displaced supercells, with Born charges found by perturbation theory with PBEsol+U, on the crystal as relaxed in that, with a U of 6.2 eV on Ni.", "The forces are those of the antiferromagnetic state that was calculated, at 0 K. Heat that the spins carry is left out, and so is their scattering of phonons. That scattering would lower the lattice's part, above all where the spins are disordered. In our test at 300 K, MnF₂, MnO and MnTe, and NiO and Fe₂O₃ with a U, came out at 0.7 to 1.4 times their measured conductivities, but Cr₂O₃ at 3.4 times.", "The strongest bonds set the cubic forces' share, which says little of a loosely held atom.", "The carriers' medians are weighted by the heat that each mode carries, and that of the free path needn't be the product of the other two. These medians follow whichever modes still carry the heat, so more scattering can raise them.", "Branches are counted from the lowest at each wavevector.", "The phonons' mesh has 147 wavevectors, and a listed mode's share of the heat is that of all its equivalent wavevectors together. The modes nearest Γ also stand for the longer waves that the mesh misses, so their shares, and those of the lowest frequencies, depend on the mesh.", "Tunnelling between branches is in the conductivity, and is left out of the shares of the heat and of the medians.", "An element's sites are numbered in the order in which the structure lists them.", "The heat capacity and the diffusivity too are the vibrations' alone.", "Wavevectors q are in the reciprocal axes of the conventional cell.", "The values leave out spin–orbit coupling.", "The remaining notes are on the crystal's structure and ground state.", "In our tests on oxides of divalent Mn or Ni, the gap in r²SCAN with a U was mostly too narrow, by up to 1.8 eV.", "r²SCAN+U can choose the wrong magnetic order, or give one to a crystal that really has none."], "caution": "The crystal's structure or ground state is in some doubt; see the notes after the results.", "structure": {"cell": {"a": 5.145, "c": 13.957}, "sites": [["Mg", "4d", "1/3", "2/3", 0.1909], ["Ni", "4d", "1/3", "2/3", 0.4878], ["Ta", "4c", 0, 0, 0.1422], ["O", "6f", 0.2884, 0, 0.25], ["O", "12g", 0.0261, 0.3473, 0.5844]], "relaxed_in": "r²SCAN+U (U = 2.4 eV on Ni)", "starting_structure": "a calculated one from the Materials Project"}, "values": {"conductivity_W_per_m_K": 8.1, "conductivity_by_axis_W_per_m_K": {"a": 7.9, "b": 7.9, "c": 8.4}, "isotopically_pure_conductivity_W_per_m_K": 8.1, "conductivity_in_100_nm_grains_W_per_m_K": 4.4, "conductivity_by_axis_within_one_100_nm_grain_W_per_m_K": {"a": 4.7, "b": 4.7, "c": 3.9}, "frequency_below_which_heat_is_carried_in_100_nm_grains_cm-1": {"50%": 75, "90%": 176}, "percent_of_heat_by_the_lowest_three_branches_in_100_nm_grains": 55, "lattice_thermal_diffusivity_mm2_per_s": 2.8, "isochoric_heat_capacity_MJ_per_m3_K": 2.93, "heat_carriers": {"median_free_path_nm": 83, "median_speed_km_per_s": 3.3, "median_lifetime_ps": 20, "percent_of_heat_capacity_that_carries_half_the_heat": 0.44}, "frequency_below_which_heat_is_carried_cm-1": {"50%": 66, "90%": 118}, "percent_of_heat_by_frequency_cm-1": {"0 to 40": 14, "40 to 60": 30, "60 to 80": 28, "80 to 100": 14, "100 to 120": 5, "120 to 140": 3, "140 to 160": 1, "160 to 180": 1, "180 to 200": 1, "over 200": 5}, "percent_of_heat_by_branch": {"1": 15, "2": 31, "3": 24, "4": 7, "5": 7, "6": 2, "7 to 90": 14}, "modes_that_carry_the_most_heat": [{"branch": 3, "at": "q = (1/7, 0, 0)", "equivalent_wavevectors": 6, "frequency_cm-1": 69, "speed_km_per_s": 6.0, "lifetime_ps": 21, "percent_of_heat": 10.0}, {"branch": 3, "at": "q = (0, 0, 1/3)", "equivalent_wavevectors": 2, "frequency_cm-1": 51, "speed_km_per_s": 6.2, "lifetime_ps": 66, "percent_of_heat": 9.3}, {"branch": 2, "at": "q = (1/7, 0, 1/3)", "equivalent_wavevectors": 6, "frequency_cm-1": 47, "speed_km_per_s": 3.4, "lifetime_ps": 64, "percent_of_heat": 8.0}, {"branch": 2, "at": "q = (1/7, 0, 0)", "equivalent_wavevectors": 6, "frequency_cm-1": 36, "speed_km_per_s": 3.3, "lifetime_ps": 51, "percent_of_heat": 7.5}, {"branch": 2, "at": "q = (0, 1/7, 1/3)", "equivalent_wavevectors": 6, "frequency_cm-1": 46, "speed_km_per_s": 3.4, "lifetime_ps": 42, "percent_of_heat": 5.6}, {"branch": 5, "at": "q = (0, 1/7, 1/3)", "equivalent_wavevectors": 6, "frequency_cm-1": 83, "speed_km_per_s": 5.5, "lifetime_ps": 12, "percent_of_heat": 4.0}, {"branch": 1, "at": "q = (1/7, 0, 1/3)", "equivalent_wavevectors": 6, "frequency_cm-1": 46, "speed_km_per_s": 3.3, "lifetime_ps": 32, "percent_of_heat": 4.0}, {"branch": 1, "at": "q = (1/7, 0, 0)", "equivalent_wavevectors": 6, "frequency_cm-1": 35, "speed_km_per_s": 3.2, "lifetime_ps": 22, "percent_of_heat": 3.0}], "heat_capacity_weighted_anharmonic_linewidth_percent_of_frequency": 1.9, "cubic_forces_at_classical_thermal_displacements_percent_of_harmonic": 16, "four_phonon_percent_of_heat_carrying_phonons_scattering": 5, "tunnelling_percent_of_conductivity": 5}, "ground_state": {"method": "r²SCAN+U", "program": "dft", "energy_above_hull_meV_per_atom": 20, "magnetic_order": "antiferromagnetic"}, "notes_on_the_results": {"notes": ["The conductivity would be 5% higher without four-phonon scattering, and unchanged in the relaxation-time approximation.", "Our own correction for the longest sound waves, which phono3py's mesh samples poorly, gives 21% of the conductivity.", "The grains' walls are taken to scatter every phonon. The conductivity in grains includes 0.44 W/(m K) of tunnelling, which was calculated again with the walls' scattering added to the modes' widths. The values by axis within one grain include tunnelling.", "Tunnelling isn't calculated again for the mean values without four-phonon scattering and with one isotope of each element, but is held at 0.44 W/(m K).", "By the fitted force constants, the lowest optical mode at Γ is 72 cm⁻¹, moving the atoms mostly perpendicular to c, with 58% of its kinetic energy on Ta, 27% on Ni and 14% on O (13% on O2); and the lowest mode of the waves that double the cell, at A, is 39 cm⁻¹, moving the atoms mostly perpendicular to c, with 55% of its kinetic energy on Ta, 20% on O (14% on O2) and 18% on Ni. Under 40 cm⁻¹ the fit can be off by tens of cm⁻¹, and can hide a weak instability. A mode can be low because its atoms are heavy, so these shares needn't show which atom is held most loosely.", "A separate calculation of its harmonic spectrum, by frozen waves, found no imaginary mode at its own wavevectors.", "The remaining notes are on the crystal's structure and ground state.", "In rougher runs, whose k-points may differ, another magnetic order lies only 1.6 meV per Ni above the one that is given, and has a gap in r²SCAN+U that is about 0.4 eV narrower."]}, "run_times": {"this_property": ["Drawing of randomly displaced supercells: 3 s on 4 vCPUs (Intel Xeon).", "r²SCAN+U single point, 52 runs (spin-polarised): from 15 s (90 atoms, 3 k-points) to 3.0 min (150 atoms, 2×2×2 k-mesh) on 16 vCPUs, summing to 37 min.", "PBEsol+U single point (30 atoms, 36 k-points, spin-polarised): 19 s on 4 vCPUs (AMD EPYC).", "PBEsol+U single point (30 atoms, 144 k-points, spin-polarised): 19 s on 16 vCPUs (AMD EPYC).", "PBEsol+U relaxation (30 atoms, 36 k-points, spin-polarised, 5 steps): 16 s on 16 vCPUs (AMD EPYC).", "PBEsol+U single point with band energies, 2 runs (30 atoms, 144 k-points, spin-polarised): 28 s (bands at 21 k-points) and 41 s (bands at 49 k-points) on 16 vCPUs.", "PBEsol+U DFPT permittivity and Born charges with their ground state (30 atoms, 36 k-points, further k-points of its own for the field's response, spin-polarised): 56 s on 16 vCPUs (AMD EPYC).", "phono3py and FourPhonon, phonon Boltzmann transport with three-phonon scattering and randomly sampled four-phonon processes, after a fit of force constants to given forces (30 atoms, 147 three-phonon q-points): 4.1 min on 16 vCPUs (AMD EPYC).", "Together these used 12 vCPU-hours."]}}